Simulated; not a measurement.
{"formula": "LaAgAl", "space_group": "P-62m", "property": "electric field gradients and quadrupole couplings", "method": {"name": "r²SCAN", "program": "dft", "known_error": "In our tests on 74 crystals, 83 quadrupole couplings of various elements lay typically 10% from the measured ones, and within 25% four times in five, though small ones can be far off."}, "notes": ["The gradients are for atoms at rest. Vzz is the tensor's principal value of largest size. A coupling is the size of eQVzz/h, for the isotope's tabulated quadrupole moment Q (Stone, IAEA, INDC(NDS)-0833, 2021). A site's number counts its element's sites in the structure's order."], "caution": "Some of these results are doubtful; see the notes after them.", "structure": {"cell": {"a": 7.507, "c": 4.389}, "sites": [["La", "3f", 0.4212, 0, 0], ["Ag", "1a", 0, 0, 0], ["Ag", "2d", "1/3", "2/3", 0.5], ["Al", "3g", 0.7752, 0, 0.5]], "relaxed_in": "r²SCAN", "starting_structure": "a calculated one from the Alexandria database"}, "values": {"sites": {"La": {"Vzz_1e21_V_per_m2": 7.28, "asymmetry": 0.54, "isotope": "139La", "quadrupole_coupling_size_MHz": 36.2, "highest_NQR_line_MHz": 7.53}, "Ag1": {"Vzz_1e21_V_per_m2": -4.63, "asymmetry": 0.0}, "Ag2": {"Vzz_1e21_V_per_m2": 10.9, "asymmetry": 0.0}, "Al": {"Vzz_1e21_V_per_m2": 0.77, "asymmetry": 0.27, "Vzz_axis": "at right angles to c", "isotope": "27Al", "quadrupole_coupling_size_MHz": 2.73, "highest_NQR_line_MHz": 0.806}}}, "ground_state": {"method": "r²SCAN", "program": "dft", "energy_above_hull_meV_per_atom": 44, "magnetic_order": "none"}, "notes_on_the_results": {"notes": ["By Löwdin's projections, Al's p orbital along the axis of Vzz holds 0.77 electrons, and the two across it 0.86 each on average. These counts move charge from anions to cations, so they compare only between sites with like neighbours, and to about 0.03 electron. In our tests an imbalance of under 0.2 electron followed the gradient poorly.", "At La, Ag1 and Ag2, a coarser mesh of k-points may change the gradient by up to a quarter, or by 0.04 × 10²¹ V/m² where it is small.", "The remaining notes are on the crystal's structure and ground state.", "The crystal lies 44 meV per atom above another structure of this formula, one built by analogy with a form of LaAuAl, in space group Imm2."]}, "run_times": {"this_property": ["r²SCAN single point with electric field gradients (9 atoms, 2,299 k-points): 23 s on 16 vCPUs (Intel Xeon).", "r²SCAN single point with electric field gradients (9 atoms, 1,215 k-points): 66 s on 4 vCPUs (Intel Xeon).", "r²SCAN single point (9 atoms, 539 k-points): 39 s on 4 vCPUs (Intel Xeon).", "Together these used 13 vCPU-minutes."]}}